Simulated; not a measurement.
{"formula": "RbCeAlS4", "space_group": "P2_1/m", "property": "Bader charges", "method": {"name": "r²SCAN+rVV10, with Bader's analysis of the density", "program": "our DFT code", "known_error": "In our tests on over 100 crystals, our DFT code's and VASP's mean charges of an element differed by 0.01 e in the median, and by about 0.3 e at most, in perchlorates, where our DFT code's match a calculation with all the electrons."}, "notes": ["Sites are numbered by element in the order of the structure's list, and are given only where an element's atoms differ by 0.05 e or more.", "A Bader charge is not an oxidation state: in a salt it's usually smaller, and in an alloy it also counts how the atoms share the space.", "Our own script averages the atoms' charges, and gives any maximum of the density on a bond between two like atoms of a non-metal or metalloid to those atoms.", "The remaining notes are on the crystal's structure and ground state.", "r²SCAN leaves the 4f electron of trivalent Ce at the Fermi level, which can make an insulator a metal. A partly filled 4f shell has several states in r²SCAN, and a calculation can end in one that is up to 0.1 eV per atom above the lowest."], "caution": "The crystal's structure or ground state is in some doubt; see the notes after the results.", "values": {"mean_charges_e": {"Rb": 0.84, "Ce": 1.99, "Al": 2.34, "S": -1.29}, "charges_of_unlike_sites_e": {"S1": -1.34, "S2": -1.29, "S3": -1.27}, "mean_basin_volumes_Å3": {"Rb": 28.2, "Ce": 18.7, "Al": 4.8, "S": 32.2}}, "structure": {"cell": {"a": 6.51, "b": 6.545, "c": 8.964, "beta": 108.82}, "sites": [["Rb", "2e", 0.24, 0.25, 0.4423], ["Ce", "2e", 0.2668, 0.25, 0.9461], ["Al", "2e", 0.7236, 0.25, 0.8289], ["S", "2e", 0.9239, 0.25, 0.6719], ["S", "2e", 0.9433, 0.25, 0.0777], ["S", "4f", 0.4866, 0.5077, 0.797]], "relaxed_in": "r²SCAN+rVV10", "starting_structure": "a calculated one from the Alexandria database"}, "ground_state": {"method": "r²SCAN+rVV10", "program": "our DFT code", "energy_above_hull_meV_per_atom": 71, "magnetic_order": "none"}, "notes_on_the_results": {"notes": ["The remaining notes are on the crystal's structure and ground state.", "At its size, the gap in r²SCAN+rVV10 is typically 20 to 40% too narrow, by our tests, and can be under half the real one.", "Its Ce comes out tetravalent, with no moment, which is doubtful in a compound without N, O, F or Cl: in our tests Ce was trivalent in all 30 such compounds that had a gap and a measured structure, though most of their formulas ask for that. So the real crystal, if it exists, may have moments on Ce, and then a narrower gap or none, whatever the method's usual error."]}, "run_times": {"this_property": ["Our DFT code, r²SCAN+rVV10 single point with Bader charges (14 atoms, 120 k-points): 24 s on 16 vCPUs (Intel Xeon)."]}}